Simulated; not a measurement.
{"formula": "Sc3Cu4Ge2Si2", "space_group": "Immm", "property": "optical response and colour of a metal", "method": {"name": "r²SCAN", "program": "dft", "known_error": "In our tests on 21 metals, its reflectance near 633 nm missed the measured one by 4 percentage points in the median, but by 19 to 28 in copper, TiN and AuAl₂, and in an earlier test by 38 in VN."}, "notes": ["The spectrum is that of independent particles, without local fields or spin–orbit coupling. The free electrons' damping isn't calculated, but taken as 0.1 eV. The transitions between bands are smeared by 0.1 eV, and their lifetimes, which would smooth peaks and dips, are left out.", "A reflectance is a flat surface's at normal incidence, and the colour is that of its mirror reflection in daylight. They and ε are means over polarisations. The film is free-standing and has that mean ε, and the sunlight is AM1.5G. The sphere is far smaller than the wavelength, and a value for a range is a mean over photon energy.", "r²SCAN puts the filled d bands of Cu too high, so any transitions from them begin too low, in a true metal by some tenths of an eV.", "The lowest plasmon is taken as the first energy at which ε₁ rises through zero with an ε₂ under 2, or under 5 if that zero is sharp. The strongest peak of energy loss can lie far higher. Over 8 eV ε₁ often grazes zero, so the plasmon can be many eV wide, and another zero could have counted. Its energy hasn't been tested against measurement."], "caution": "The crystal's structure or ground state is in some doubt; see the notes after the results.", "structure": {"cell": {"a": 3.987, "b": 6.449, "c": 13.165}, "sites": [["Sc", "2a", 0, 0, 0], ["Sc", "4j", 0.5, 0, 0.3737], ["Cu", "8l", 0, 0.3065, 0.3335], ["Ge", "4i", 0, 0, 0.2174], ["Si", "4h", 0, 0.1853, 0.5]], "relaxed_in": "r²SCAN", "starting_structure": "a calculated one from the Open Quantum Materials Database"}, "values": {"unscreened_plasma_energy_of_free_electrons_eV": 3.13, "least_unscreened_plasma_energy_over_polarisations_eV": 2.4, "polarisation_of_plasmon_and_onset": "along a", "lowest_plasmon_eV": 16.13, "interband_onset_eV": null, "reflectance_percent": {"450 nm": 49, "550 nm": 53, "633 nm": 51, "650 nm": 51}, "permittivity_at_633_nm": {"ε1": 8.2, "ε2": 22}, "interband_ε2": {"0.5 eV": 42, "0.75 eV": 21, "1 eV": 19, "1.25 eV": 18, "1.5 eV": 22, "2 eV": 22, "3 eV": 17, "5 eV": 9.9}, "colour_CIELAB": {"L*": 77, "a*": -1, "b*": 2, "C*": 2}, "sunlight_absorbed_by_an_opaque_piece_percent": 48, "daylight_through_a_10_nm_film_percent": 20, "width_of_hyperbolic_range_eV": 0.0, "absorption_of_a_small_sphere_in_water_um2_per_um3": {"400 to 700 nm": 12, "700 to 1350 nm": 4.8}, "mean_interband_ε2_from_800_to_2500_nm": 22}, "ground_state": {"method": "r²SCAN", "program": "dft", "energy_above_hull_meV_per_atom": 31, "magnetic_order": "none"}, "notes_on_the_results": {"notes": ["The free electrons' plasma energy is 3.13 eV (3.8 along a, 3.0 along b and 2.4 along c). The plasmon is given for light polarised along a, where the crystal conducts best. That polarisation's ε₁ first rises through zero at 1.08 eV, but with an ε₂ of 16 that is too damped to count as a plasmon. The lowest zero that is sharp, or has little loss, is the plasmon at 16.13 eV.", "Up to 8 eV, the mean ε₂ of the transitions between bands has a local peak of 22 at 2.1 eV. For light polarised along a, the ε₂ of the transitions between bands is already over 1 at 0.3 eV, the lowest energy that is looked at, so no onset is given. A clear window, in which it stays under 1 just above the plasmon, is looked for only where the plasmon lies under 5 eV.", "At 633 nm, depending on the polarisation, it reflects 49% along a, 52% along b and 53% along c, a contrast of 4 points.", "The absorption of a small sphere of it in water has no strong, clear peak between 0.5 and 5 eV, but rises to 50 μm² per μm³ by 5 eV. The sphere's plasmon needs ε₁ near −3.5 and a small ε₂.", "From 3.99 eV to 5.08 eV, ε₁ is negative for one polarisation and positive for another, and that is the widest of several such stretches. But to count as hyperbolic it has to be larger in size than ε₂ in both, and no such range is 0.05 eV wide. Within that stretch it comes nearest at 4.42 eV, where ε is −1.8 + 11i along a, 1.4 + 8.5i along b and −0.19 + 12i along c.", "The remaining notes are on the crystal's structure and ground state.", "The crystal lies 31 meV per atom above another structure of this formula, one from OQMD in space group Immm too but with its atoms arranged differently."]}, "run_times": {"this_property": ["r²SCAN single point with independent-particle optics (11 atoms, 432 k-points, 140 bands, k·p interpolation between the k-points): 3.6 min on 4 vCPUs (Intel Xeon)."]}}